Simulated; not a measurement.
{"fragment": "CH3N(C)CH2CH2N(CH)CH3", "formula": "C6H11N2", "face": "CoAl(110)", "about": "Part of a network of reactions for the thermal atomic layer deposition of CoAl on itself. The slab was cut from the crystal at rev-vdW-DF2's lattice (a = 2.839 Å), and is 6.2 Å thick, with its lowest 50% of atoms held and Al and Co outermost. It's the face that NiAl and RhAl have lowest in rev-vdW-DF2, and its surface energy is 5% above that of CoAl's own lowest, (210), at the middle of the film's range of chemical potentials. In rev-vdW-DF2's tests of this slab with Cl, CO and an adatom, a finer k-mesh than the energies' moved an energy of adsorption by up to 0.02 eV (0.8%), a wider cell (where the site was the same) by 0.006 eV (0.3%), and more held layers by 0.04 eV (1.9%), where the percentages are of those energies' mean size. The clean slab has no moment in rev-vdW-DF2, but r²SCAN+rVV10 has a magnetic state that is 41 meV an atom lower, which isn't used.", "method": "Plane-wave PAW DFT. rev-vdW-DF2 made the structures and vibrations, from starts that learned potentials proposed, and r²SCAN+rVV10, optB88-vdW and RPBE are single points on those structures. optB88-vdW is close kin to rev-vdW-DF2, so their agreement shows little, and RPBE has no dispersion, so it binds large fragments too weakly. A star marks what is adsorbed. Each fragment is alone in its cell on a clean face, where a film that grows is crowded and rough. Energies are electronic, with no zero-point energy unless they say so. The slab is Al32Co32, with its lowest 32 atoms held, in a cell of 0.91 nm² by 25 Å, with a dipole correction. Its k-mesh is 2×2 shifted for structures and 3×3 shifted for energies, which are extrapolated from a Gaussian smearing of 0.2 eV. Each energy had a search for lower electronic states. rev-vdW-DF2's also tested for a magnet, and the other methods have spin only where it found one. Free molecules and solids were relaxed in rev-vdW-DF2 too, in cells and meshes of their own, and each method has one cutoff for them and the slab. Atoms count as bonded within 1.22 times the sum of their covalent radii plus 0.1 Å, and hollows of different stacking aren't told apart. Wavenumbers are with the slab held still, so by the reduced mass the stretch of a bond to one of its atoms is too low, by up to about half where that atom is much the lighter.", "search": "The learned potential PET-MAD relaxed 112 starts, which were made by docking it at random sites. It then tried 96 changes to the lowest. Another learned potential relaxed 144 more starts. DFT relaxed 5 of the proposed structures.", "known_errors": ["Against 9 binding energies of H, O and small molecules on Ru, Rh and Ir, derived from measurements, the mean absolute error was 0.33 eV (29% of the mean size) in rev-vdW-DF2, 0.49 (43%) in r²SCAN+rVV10, 0.33 (29%) in optB88-vdW and 0.29 (25%) in RPBE. In rev-vdW-DF2, all of them were too strong. RPBE's error is mostly that of NH₃ and two alkanes, which it binds too weakly or not at all. In rev-vdW-DF2, 7 differences between them of over 0.2 eV (0.61 on average) were 25% off, and 100% had the right sign. So rev-vdW-DF2 missed our pass mark (0.2 eV and 25%, with differences under 50% off and 85% right in sign). Trends between faces are barely tested. No measured case had a halogen, a precursor or a large ligand, or was on Mo or a compound.", "A random 75 early fragments were searched again, about three times as hard and from another seed. In rev-vdW-DF2 that found a state over 0.1 eV lower (3% of a mean formation energy) in 6 of them, by at most 0.8 eV. The larger ones among them had had about 50 to 65 starts on PET-MAD, where later ones have 112."], "first_starts_that_became_something_else_on_PET-MAD": {"CH3N(C)CH2CH2N(C)CH3* + H*": 20, "cyclo[CCHN(CH3)CH2CH2N(CH3)]*": 9, "cyclo[CH2CH2N(CH)(CH3)CN(CH3)]*": 3, "cyclo[CCN(CH3)CH2CH2N(CH3)]* + H*": 1}, "formation_energy_eV": {"reaction": "6 CH4(g) + 2 NH3(g) → CH3N(C)CH2CH2N(CH)CH3* + 9.5 H2(g)", "rev-vdW-DF2": 5.18, "r²SCAN+rVV10": 5.9, "optB88-vdW": 5.22, "RPBE": 8.1, "range": "2.92 eV, 48% of their mean size (0.72 eV without RPBE)", "signs": "agree"}, "in_rev-vdW-DF2": {"bonded": "C to 2 Al and 2 Co; N to 1 Al; C to 1 Al and 2 Co", "bonds_to_the_slab_Å": {"C1–Co(s)": [1.85, 1.86], "C1–Al(s)": [2.38, 2.54], "N13–Al(s)": [2.05], "C14–Co(s)": [1.97, 1.98], "C14–Al(s)": [2.32]}, "own_bonds_Å": {"C1–N2": 1.34, "N2–C3": 1.46, "N2–C7": 1.47, "C7–C10": 1.55, "C10–N13": 1.49, "N13–C14": 1.52, "N13–C16": 1.48}, "bader_charge_e": -1.33, "bader_charges_e": {"C1": -0.2, "N2": -1.11, "C3": 0.32, "C7": 0.32, "C10": 0.28, "N13": -1.1, "C14": -0.29, "C16": 0.3}, "work_function_eV": {"clean": 5.0, "with_it": 3.46}, "d_band_centre_of_the_bonded_atoms_when_clean_eV": -0.72, "largest_move_of_a_slab_atom_Å": 0.22, "poses_and_their_eV_above_it_on_the_structures_mesh": [["C to 2 Al and 2 Co; N to 1 Al; C to 1 Al and 2 Co", 0.0], ["C to 1 Al and 2 Co (×2); H to 1 Co", 0.04], ["C to 1 Al and 2 Co (×2); H to 1 Co", 0.29], ["C to 2 Al and 2 Co; C to 1 Co", 0.3], ["C to 1 Al and 2 Co; C to 1 Co", 0.38]], "structure_Å": "C1 0.00 0.00 1.19; N2 -0.13 0.14 2.51; C3 -0.96 -0.78 3.30; H4 -1.09 -1.70 2.73; H5 -1.96 -0.34 3.49; H6 -0.47 -0.99 4.26; C7 0.23 1.41 3.16; H8 0.36 1.22 4.23; H9 1.19 1.73 2.73; C10 -0.84 2.50 2.92; H11 -1.23 2.90 3.87; H12 -1.70 2.08 2.37; N13 -0.32 3.64 2.11; C14 -1.41 4.42 1.39; H15 -2.05 4.87 2.18; C16 0.50 4.49 2.98; H17 0.88 5.35 2.41; H18 -0.12 4.87 3.82; H19 1.36 3.92 3.38; Al(s) -1.64 1.14 -0.10; Al(s) 1.80 -1.34 0.00; Co(s) 0.84 0.94 -0.16; Co(s) -0.66 -1.14 -0.12; Al(s) 0.21 3.29 0.16; Co(s) -0.83 5.59 -0.09; Co(s) -2.32 3.50 -0.10"}, "run_times": ["a search for a fragment's poses with the learned potential PET-MAD (83 atoms): 666 s on 16 vCPUs (AMD EPYC).", "relaxations with a learned potential, and not DFT (83 atoms): 32 s on one shared H100.", "rev-vdW-DF2 relaxation of a slab, 6 runs (64 to 83 atoms): 17 to 502 s each on 16 vCPUs (AMD EPYC, Intel Xeon).", "rev-vdW-DF2 single point on a slab, with a search for lower electronic states, 4 runs (64 to 83 atoms): 11 to 780 s each on 16 vCPUs (AMD EPYC, Intel Xeon).", "r²SCAN+rVV10 single point on a slab, with a search for lower electronic states, 2 runs (64 to 83 atoms): 66 to 135 s each on 16 vCPUs (AMD EPYC).", "optB88-vdW single point on a slab, with a search for lower electronic states, 2 runs (64 to 83 atoms): 23 to 41 s each on 16 vCPUs (AMD EPYC).", "RPBE single point on a slab, with a search for lower electronic states, 2 runs (64 to 83 atoms): 18 to 29 s each on 16 vCPUs (AMD EPYC).", "rev-vdW-DF2 force constants of an adsorbate by finite differences in the DFT code, 4 runs (83 atoms): 227 to 715 s each on 16 vCPUs (AMD EPYC, Intel Xeon)."]}